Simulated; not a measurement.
{"formula": "BaGeOF4", "space_group": "Pbcm", "property": "point defect", "of": {"defect": "Al on Ge's site"}, "method": {"name": "r²SCAN supercell at one k-point, searched from several starting structures in PBEsol, relaxed in VASP, given its energies by single points in our DFT code, corrected for its size, and set against HSE06's band edges", "program": "VASP 6.6.1 for the supercells' structures, with our DFT code for their energies, our DFT code for the band edges and the permittivity, and pydefect 0.10.1 for the correction", "known_error": "Twenty-four acceptors' levels were 0.26 eV from measured ones on average, and mostly too deep, and localised holes were up to 0.8 eV too deep; formation energies were 0.5 eV off for Schottky and Frenkel pairs, nearly all in halides, and a like calculation of neutral oxygen vacancies was 0.8 eV off. All those tests but the oxygen vacancies' had VASP's energies for the supercells, and not our DFT code's. The cells weren't relaxed again in our DFT code, which would usually change the energies only slightly. A capture's relaxation and emission peak are more sensitive to that."}, "notes": ["Charges from +1 to −1 were calculated, in a supercell of 112 atoms whose images lie 10.7 Å apart. There, at one mean-value k-point, away from Γ, VASP relaxed eight defect structures with PBEsol, and then, with r²SCAN, the best at each charge that the defect held. A relaxation stops, often at its first step in the second functional, once it is predicted to gain under 4 meV more in the first or 8 meV in the second, and that gain is counted. One that runs out of steps may have up to 50 meV left. The size correction (after Kumagai and Oba) uses a static permittivity of 8.7 to 11.4 by axis.", "The remaining notes are on the crystal's structure and ground state.", "The gap of a halide in r²SCAN is typically 25 to 35% too narrow, by our tests."], "caution": "Some of these results are doubtful; see the notes after them.", "values": {"host_band_gap_eV": 6.28, "stable_charges": [0, -1], "further_charges_may_be_stable": true, "transition_levels": [{"charges": "0/-1", "above_valence_band_eV": 2.08, "below_conduction_band_eV": 4.19, "kind": "hole localised at the defect"}], "formation_energy_with_fermi_level_at_valence_band_top_eV": {"0": 1.63, "-1": 3.71}, "formation_energy_with_fermi_level_in_mid_gap_eV": 0.57, "growth_for_these_energies": {"favours_the_defect": "most", "chemical_potentials_from_elements_at_0_K_eV": {"Al": -7.55, "Ge": -3.25}, "in_equilibrium_with": ["O₂ gas at 1000 K and 1 bar", "solid GeO₂ from the Materials Project", "solid Ba₃Al₂F₁₂ from the Materials Project"]}, "unpaired_electrons": {"0": 1, "-1": 0}, "capture_of_a_carrier": {"charge_before": 0, "captures": "electron", "zero_phonon_line_eV": 4.19, "relaxation_energy_eV": 1.55, "mean_phonon_energy_meV": 56, "huang_rhys_factor": 27.7, "classical_barrier_to_nonradiative_capture_eV": 1.13, "emission_peak_if_radiative_eV": 2.64, "emission_width_at_300_K_eV": 0.78}}, "structure": {"cell": {"a": 5.304, "b": 13.34, "c": 5.34}, "sites": [["Ba", "4d", 0.2362, 0.1008, 0.25], ["Ge", "4d", 0.1994, 0.8234, 0.25], ["O", "4c", 0.941, 0.25, 0], ["F", "4d", 0.0809, 0.4093, 0.25], ["F", "4d", 0.4902, 0.2689, 0.25], ["F", "8e", 0.321, 0.5837, 0.517]], "relaxed_in": "r²SCAN", "starting_structure": "a guess, made by putting other elements into another crystal's structure, and relaxing or resizing it with learned potentials"}, "ground_state": {"method": "r²SCAN", "program": "our DFT code", "energy_above_hull_meV_per_atom": 0, "magnetic_order": "none"}, "notes_on_the_results": {"notes": ["Aligned by the mean electrostatic potential, HSE06's valence-band top lies 0.88 eV below r²SCAN's, and its conduction-band bottom 0.40 eV above r²SCAN's, whose gap is 5.00 eV with the supercell's settings. Unless it is said below, a deep level stays put while those edges move, so its depth changes by that edge's shift.", "The formation energies and levels are from single points in our DFT code with r²SCAN, at the same k-point, on the structures that VASP relaxed: the perfect cell's and the defect's at charges of +1, 0 and −1, and also as the trapped hole distorts it. The elements' energies are our DFT code's too, as the chemical potentials are. The structures, the spins, the orbitals that decide which states count and the relaxation that follows a capture are VASP's. So are r²SCAN's own gap and band edges above, and the energy by which the perfect crystal traps a carrier, which therefore compares only roughly with the energies here.", "At the level (0/−1) the hole is localised on a single O (one with 1 Al, 2 Ba and 1 Ge neighbours). Its energy is taken from the orbital that it empties, in the distorted cell with that orbital filled, since r²SCAN would spread it out, and moves with the valence-band top from r²SCAN to HSE06. It isn't known whether the defect can turn positive, since no starting structure put a second hole into the first one's distortion.", "At a charge of −1, it has 4 F at 1.77 to 1.87 Å and 2 O at 1.85 Å, where Ge had 4 F at 1.80 to 1.88 Å and 2 O at 1.81 Å. At a charge of 0 the defect has the localised hole. 77% of its orbital is on one O, with 8% on another O nearby. The first O's bond to Ge, of 1.78 Å, lengthens by 0.09 Å, its bond to Al, of 1.85 Å, lengthens by 0.10 Å, and its 2 bonds to Ba, of 2.78 Å, lengthen by between 0.19 and 0.22 Å.", "At a charge of 0 the defect can capture an electron from the conduction-band bottom, which frees 4.19 eV. The atoms then move, by 3.6 amu^½ Å in mass-weighted distance, and give 1.55 eV to phonons, so the emission peaks at 2.64 eV. Of that relaxation, 0.49 eV is the correction for the cell's size, mostly for the ions' polarisation beyond it. The motion and its forces are only those within the cell. By the forces that set off that motion, the phonons' mean energy is 56 meV, and so the Huang–Rhys factor is 28. That makes the band 0.69 eV wide at half its height in the cold, and 0.78 eV at 300 K. The two states' parabolas cross 1.1 eV up, which is the classical barrier to capture without light. Any error in HSE06's gap passes into these energies. Stiff modes rule the phonons' mean energy, so the Huang–Rhys factor is a lower bound. The electron is taken from its band's edge, though by this method it first traps itself in this crystal, by 1.03 eV, which would lower the zero-phonon line by as much. In our tests in GaN, this method's emission peaks were 0.15 to 0.9 eV too low.", "These further numbers aren't settled. A state at a charge of +1 isn't counted, since this method can't put a further, loosely held hole on the same footing as the trapped first one. If it is counted, then by r²SCAN's own states, at +1, 0 and −1, without the trapped one, (+1/0) lies 0.34 eV above the valence-band top.", "By this method a hole also traps itself in the perfect crystal, by 1.08 eV, so no more than the rest of its depth binds it to the defect.", "F₂ and O₂ are taken as no richer than at 1000 K and 1 bar, and all else is at 0 K. With the Fermi level less than 2.56 eV below the conduction-band bottom its energy is below zero, so it would form until it had pushed the Fermi level back.", "Only the nearest neighbours are listed, so longer bonds may be left out. HSE06 often makes so wide a gap too narrow, by a few tenths of an eV or, in the widest, by over 2 eV, so levels may lie further from one edge or both than is given, and one just inside the true gap may be missed. The edges' error also passes into the formation energies of charged states, and of those with a shallow or localised carrier."]}, "run_times": {"this_property": ["Our DFT code, r²SCAN single point (28 atoms, 36 k-points): 16 s on 4 vCPUs (AMD EPYC).", "Our DFT code, HSE06 single point with band energies (28 atoms, 18 k-points, bands at 2 k-points): 96 s on 16 vCPUs (Intel Xeon).", "Our DFT code, r²SCAN single point with band energies (28 atoms, 64 k-points, bands at 4 k-points): 31 s on 4 vCPUs (AMD EPYC).", "Our DFT code, r²SCAN DFPT Γ-point phonons, permittivity and Born charges with their ground state (28 atoms, 36 k-points, further k-points of its own for the field's response): 82 s on 16 vCPUs (Intel Xeon).", "pydefect, finite-size charge corrections, 18 runs: 2 to 5 s each on 4 vCPUs (AMD EPYC), summing to 47 s.", "Our DFT code, r²SCAN single point, 5 runs (112 atoms, 1 k-point): from 19 s to 89 s (spin-polarised) on 4 vCPUs (Intel Xeon), summing to 3.9 min.", "Our DFT code, r²SCAN single point with band energies (28 atoms, 64 k-points, bands at 14 k-points): 64 s on 4 vCPUs (Intel Xeon).", "Its runs, timed or not, include those on the perfect crystal, and any on an element, but not those behind its hull of competing phases."]}}